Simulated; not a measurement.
{"step": "BH* → B* + H*", "face": "Co(0001)", "about": "Part of a network of reactions for the thermal atomic layer deposition of Co on itself. The slab was cut from the crystal at rev-vdW-DF2's lattice (a = 2.478, c = 4.003 Å), and is 6.0 Å thick, with its lowest 50% of atoms held. It's a magnet in rev-vdW-DF2, with up to 1.7 μB on an atom, and the learned potentials that proposed its structures take no spin. In rev-vdW-DF2's tests of this slab with Cl, CO and an adatom, a finer k-mesh than the energies' moved an energy of adsorption by up to 0.02 eV (1.2%), a wider cell (where the site was the same) by 0.01 eV (0.7%), and more held layers by 0.02 eV (0.9%), where the percentages are of those energies' mean size. r²SCAN+rVV10 makes the clean slab a stronger magnet than rev-vdW-DF2 does (1.80 μB an atom against 1.67), and can stand apart on it: counted from CH₄ and H₂, it puts a C atom 0.67 eV higher, against at most 0.13 on the pure metals without spin.", "method": "Plane-wave PAW DFT in our DFT code. rev-vdW-DF2 made the structures and vibrations, from starts that learned potentials proposed, and r²SCAN+rVV10, optB88-vdW and RPBE are single points on those structures. optB88-vdW is close kin to rev-vdW-DF2, so their agreement shows little, and RPBE has no dispersion, so it binds large fragments too weakly. A star marks what is adsorbed. Each fragment is alone in its cell on a clean face, where a film that grows is crowded and rough. Energies are electronic, with no zero-point energy unless they say so. The slab is Co64, with its lowest 32 atoms held, in a cell of 0.85 nm² by 20 Å, with a dipole correction. Its k-mesh is 2×2 shifted for structures and 3×3 shifted for energies, which are extrapolated from a Gaussian smearing of 0.2 eV. Each energy had a search for lower electronic states. rev-vdW-DF2's also tested for a magnet, and the other methods have spin only where it found one. Wavenumbers are with the slab held still, so by the reduced mass the stretch of a bond to one of its atoms is too low, by up to about half where that atom is much the lighter. Reactants and products are each at their lowest found, and apart, from runs that aren't among those timed here. Atoms count as bonded within 1.22 times the sum of their covalent radii plus 0.1 Å, and hollows of different stacking aren't told apart.", "search": "The learned potential PET-MAD began 18 scans and 40 guesses with the bonds half made, and refined the lowest, which it also tried at 24 other places. Another learned potential climbed from 32 copies of the lowest tops. DFT tried 3 of the lowest paths, and a lower one may exist. Moves between sites and conformers are taken to be faster than the step. One calculator jumped between all these structures, which is the likely cause of any warning on its trajectory's energy.", "known_errors": ["Against 15 barriers of small molecules on Ru, Rh, Ir and NiAl, derived from measurements (three are those of functionals that match molecular beams, one of them RPBE), the mean absolute error was 0.41 eV (46% of the mean size) in rev-vdW-DF2, 0.50 (55%) in r²SCAN+rVV10, 0.35 (39%) in optB88-vdW and 0.16 (18%) in RPBE. On average rev-vdW-DF2 put the 7 from the gas 0.56 eV (77%) too low, the 5 splittings on the surface 0.29 eV (31%) too low and the 3 recombinations 0.28 eV (22%) too high. In rev-vdW-DF2, 29 differences between them of over 0.2 eV (0.87 on average) were 58% off, and 86% had the right sign. So rev-vdW-DF2 missed our pass mark (0.2 eV and 25%, with differences under 50% off and 85% right in sign). RPBE met it. Trends between faces are barely tested. No measured case had a halogen, a precursor or a large ligand, or was on Mo or a silicide.", "A random 162 steps were searched again on PET-MAD alone, about three times as hard and from another seed. In rev-vdW-DF2 its top was over 0.1 eV lower (about 14% of a typical barrier) in 24, and that much higher in 11. Only 10 of the lower ones were converged saddles that lead to the products, and those were at most 0.5 eV lower.", "As a test of the program alone, VASP made r²SCAN+rVV10 single points on the same structures for 1099 steps of smaller fragments without spin. Its barriers differed from our DFT code's by a mean 0.004 eV (0.6% of their mean size), and by at most 0.03."], "outcome": "The top is a saddle that was converged on DFT's forces, with a negative curvature along its mode. DFT relaxations from its two sides gave the structures before and after it. Those could stop at 0.05 eV/Å, so either may be a shelf and no true minimum.", "top_above_the_reactants_eV": {"rev-vdW-DF2": 0.66, "r²SCAN+rVV10": 0.79, "optB88-vdW": 0.74, "RPBE": 0.84, "range": "0.18 eV, 24% of their mean size (0.13 eV without RPBE)"}, "reaction_energy_eV": {"rev-vdW-DF2": 0.25, "r²SCAN+rVV10": 0.33, "optB88-vdW": 0.33, "RPBE": 0.43, "range": "0.18 eV, 54% of their mean size (0.08 eV without RPBE)", "signs": "agree"}, "rates": {"about": "By transition-state theory, at kT/h over the highest in free energy of the top and the two sides, with no tunnelling, diffusion or count of equivalent paths. Where two fragments meet, a constant is per site, and is to be multiplied by both coverages. The adsorbate's atoms vibrate harmonically on a rigid slab, with imaginary modes and those under 50 cm⁻¹ raised to that, which understates the entropy of what is loosely bound.", "°C": [200, 300, 400], "forward": {"rev-vdW-DF2_zero_point_change_to_the_top_eV": -0.07, "rev-vdW-DF2_prefactor_over_the_top_at_300_°C_per_s": "9.6e+12", "log10_rate_constant_per_s": {"rev-vdW-DF2": [6.7, 7.8, 8.6], "r²SCAN+rVV10": [5.3, 6.7, 7.7], "optB88-vdW": [5.8, 7.1, 8.0], "RPBE": [4.8, 6.3, 7.3], "range": [1.9, 1.5, 1.3], "range_without_RPBE": [1.4, 1.1, 0.9]}}, "backward": {"rev-vdW-DF2_zero_point_change_to_the_top_eV": -0.05, "rev-vdW-DF2_prefactor_over_the_top_at_300_°C_per_s": "2.6e+13", "log10_rate_constant_per_s": {"rev-vdW-DF2": [9.5, 10.3, 10.8], "r²SCAN+rVV10": [8.9, 9.8, 10.4], "optB88-vdW": [9.4, 10.2, 10.8], "RPBE": [9.5, 10.2, 10.8], "range": [0.6, 0.5, 0.4], "range_without_RPBE": [0.6, 0.5, 0.4]}}}, "in_rev-vdW-DF2": {"apart": {"BH*": "B to 3 Co", "B*": "B to 3 Co", "H*": "H to 3 Co"}, "along_the_path": {"before": {"eV_against_the_top_on_the_structures_mesh": -0.65, "parting_B1–H2_Å": 1.2, "bonded": "B to 3 Co"}, "top": {"eV_against_the_top_on_the_structures_mesh": 0.0, "parting_B1–H2_Å": 1.92, "bonded": "B to 3 Co; H to 1 Co"}, "after": {"eV_against_the_top_on_the_structures_mesh": -0.39, "parting_B1–H2_Å": 2.93, "bonded": "B to 3 Co; H to 3 Co"}}, "at_the_top": {"bonds_to_the_slab_Å": {"B1–Co(s)": [1.83, 1.9, 1.91], "H2–Co(s)": [1.52]}, "bader_charge_e": -0.12, "bader_charges_e": {"B1": 0.01, "H2": -0.13}, "work_function_eV": {"clean": 5.21, "with_it": 5.18}, "d_band_centre_of_the_bonded_atoms_when_clean_eV": -1.39, "moment_of_the_cell_μB": {"clean": 106.89, "with_it": 104.77}, "largest_move_of_a_slab_atom_Å": 0.12, "wavenumbers_cm-1": "663i 160 353 446 579 1813", "structure_Å": "B1 0.00 0.00 1.14; H2 0.01 1.89 1.47; Co(s) -1.29 -0.85 0.04; Co(s) 1.29 -0.85 0.03; Co(s) 0.00 1.44 0.02"}}, "run_times": ["a search for a fragment's poses with the learned potential PET-MAD (66 atoms): 152 s on 16 vCPUs (Intel Xeon).", "a search for a step's saddles with the learned potential PET-MAD (66 atoms): 417 s on 16 vCPUs (AMD EPYC).", "rev-vdW-DF2 search for a saddle and its ends in our DFT code, with the learned potential PET-MAD choosing the steps, 2 runs (66 atoms): 939 to 1,457 s each on 16 vCPUs (AMD EPYC, Intel Xeon).", "rev-vdW-DF2 relaxation of a slab in our DFT code (64 atoms): 82 s on 16 vCPUs (Intel Xeon).", "rev-vdW-DF2 single point on a slab in our DFT code, with a search for lower electronic states, 3 runs (64 to 66 atoms): 163 to 811 s each on 16 vCPUs (AMD EPYC, Intel Xeon).", "r²SCAN+rVV10 single point on a slab in our DFT code, with a search for lower electronic states, 2 runs (64 to 66 atoms): 239 to 273 s each on 16 vCPUs (AMD EPYC).", "optB88-vdW single point on a slab in our DFT code, with a search for lower electronic states, 2 runs (64 to 66 atoms): 120 to 643 s each on 16 vCPUs (AMD EPYC, Intel Xeon).", "RPBE single point on a slab in our DFT code, with a search for lower electronic states, 2 runs (64 to 66 atoms): 246 to 286 s each on 16 vCPUs (Intel Xeon).", "searches for saddles and their ends with a learned potential, and not DFT (66 atoms): 16 s on one shared H100.", "rev-vdW-DF2 force constants of an adsorbate by finite differences in our DFT code (66 atoms): 377 s on 16 vCPUs (Intel Xeon)."]}